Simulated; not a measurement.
{"formula": "La2MnN4", "space_group": "Pnma", "property": "magnetic ground state among collinear orders", "method": {"name": "r²SCAN", "program": "dft", "known_error": "On metals of V to Ni other than oxides and halides in our tests, it told rightly whether a magnet has a net moment or is an antiferromagnet in 82 of 96, made strong magnets' net moments 14% too large on average, and gave moments to 13 of 22 that have no magnetic order. Its competing phases and elements may have used any of our builds. Put on one zero, their energies agreed within 0.13 meV per atom in nine of ten, but about one magnetic run in fifty ended in another state."}, "notes": ["The moments are spins alone, and a site's is that within a sphere whose radius is about 0.4 of its atom's shortest bond.", "A label such as N1 counts that element's sites, in the structure's order.", "The polarisation is averaged over about 0.1 eV.", "r²SCAN can give a metal moments that are too large, or that the real one lacks, and can choose the wrong order."], "caution": "Some of these results are doubtful; see the notes after them.", "values": {"magnetic_order": "ferromagnetic", "kind_of_order_is_decided_in_this_method": true, "net_moment_μB_per_formula_unit": 1.0, "magnetisation_T": 0.12, "site_moments_μB": {"Mn": 0.8, "N1": -0.03}, "spin_polarisation_at_fermi_level_percent": 100, "whole_band_gap_of_the_insulating_spin_eV": 1.67, "list_of_orders": [{"order": "parallel spins", "energy_meV_per_magnetic_atom": 0}, {"order": "spins opposed in all of the Mn–Mn pairs at 4.53 Å and none at 5.02 Å", "energy_meV_per_magnetic_atom": 19.7}, {"order": "spins opposed in half of the Mn–Mn pairs at 4.53 Å and half at 5.02 Å", "energy_meV_per_magnetic_atom": 20}, {"order": "spins opposed in all of the Mn–Mn pairs at 4.53 Å and half at 5.02 Å", "energy_meV_per_magnetic_atom": 22}]}, "structure": {"cell": {"a": 7.284, "b": 5.519, "c": 9.991}, "sites": [["La", "4c", 0.0115, 0.25, 0.1892], ["La", "4c", 0.347, 0.25, 0.924], ["Mn", "4c", 0.2768, 0.25, 0.5769], ["N", "4c", 0.0101, 0.25, 0.914], ["N", "4c", 0.2001, 0.25, 0.4127], ["N", "8d", 0.1827, 0.5008, 0.6466]], "relaxed_in": "r²SCAN", "starting_structure": "a calculated one from the Alexandria database"}, "ground_state": {"method": "r²SCAN", "program": "dft", "energy_above_hull_meV_per_atom": 0}, "notes_on_the_results": {"notes": ["By their coarse meshes of k-points, the list's energies can be several meV off.", "This is the lowest state found from 18 collinear starts. The list's distances and energies, per Mn, are from rougher runs with fewer k-points, on the structure relaxed from parallel spins. With the two compared states relaxed and with the full k-points, the best other state lies 20 meV per Mn higher. The list leaves out further states, from +28 up.", "The ground state's Fermi level lies about 0.8 eV above a gap of about 0.4 eV, with 4 electrons between them for every 28 atoms. It is a half-metal, with its gap in the minority spin."]}}